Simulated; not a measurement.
{"film": "amorphous Ga–Zn oxide (Ga:Zn = 5:1)", "defect": "one F in place of an O", "series": "F atoms in place of O in amorphous Ga–Zn oxide (Ga:Zn = 5:1), from site to site", "method": "Plane-wave PAW DFT in our DFT code, at the one k-point (¼, ¼, ¼) and at the film's own fixed lattice. r²SCAN found the structures, with the middle of a smooth cutoff at 330 eV in the searches and then at 540 eV. HSE06, DD-PBE0 and HISS are single points at those structures, at 510 eV. DD-PBE0 has 1/ε∞ = 0.309 of exact exchange, by the film's calculated ε∞, and HISS is a double range-separated hybrid. An even number of electrons was relaxed without spin, and then tested for a lower magnetic state in r²SCAN, but not in the hybrids. \"HSE06, relaxed\" is no single point, but has each structure converged again in HSE06. At each charge DFT relaxed starting structures about the site. Where a first round of those gave a form of the wanted sort, with an even number of electrons, a learned potential proposed more. The lowest form of that sort was taken, which needn't be the lowest in the cell. Where hops were searched, it then settled, step by step, into any lower minimum that it reaches with its charge kept, either over less than 0.2 eV or, if that minimum is no hop away, by a way no higher than its lowest hop. The film wasn't annealed about it. At +1 it's the ion F⁻ at the chosen O's site, or within 2.5 Å of it. At −1, r²SCAN searched for a form that traps two further electrons on metals, of which one lies within 4.2 Å of that site or of the ion. Where there is none, or the level (+1/−1) lies over the conduction edge, it's a shallow donor as far as this search shows, and any such trap is at most metastable. Its starts had the ion at or beside its site, so that form and level are for an ion that has had no time to diffuse away. Parting into a neutral vacancy and a distant ion is often lower, and is estimated apart, where both were calculated. That adds the vacancy's formation energy to that of the added ion that is its cell's lowest in r²SCAN, with no interaction or barrier. Charge 0 wasn't searched, since all three traps of one electron that we tested gave it to the band in a larger cell. A formation energy has the Fermi level at the same method's conduction edge, counts F from ½F₂ and O from ½O₂ at rest, and has Kumagai and Oba's correction for a charge's images. A level (q/q′) is the Fermi level at which those charges' lowest forms tie. Unless they say otherwise, levels are counted from the same method's conduction edge in the perfect cell, with its atoms at rest, so a positive one is in the band. The valence edge is that cell's highest filled level, and a level under it means that the holes would rather be in the band. Two charges' forms may lie at different places, and what is calculated from both then includes the energy of that move. The edges are from a 2×2×2 mesh through Γ. Electrons that spread over more than a quarter of the atoms are the band's, and give no value. Atoms' charges and spins, lengths and harmonic wavenumbers are r²SCAN's, the last with all but the defect's own atoms held. A free energy adds the ideal gases, those atoms' modes and an O₂'s spin states, less the chosen O's three modes for each O of the film that those atoms include or replace, and no other change in the film's vibrations or edges. To see whether the glass itself had relaxed, each of r²SCAN's forms was undone and relaxed, which can miss a gain. A form one hop away wasn't, and may include one. It's the end of a hop that was recorded, and others may end lower. In, Ga and Zn count as bonded to O, F or N within 2.65, 2.35 and 2.5 Å, and to Cl within 0.35 more. Two anions are bonded within 2.1 Å, or 2.3 with Cl. A metal's count of O leaves out an added O₂. Its bond to O is broken or made if it passes that length by 0.15 Å on both sides. Coordinates are in Å from the middle of the defect's anions, or from the O that has most of a lone hole, as are a form's distances to the chosen site and to other forms. The film's change leaves out any atom that is added or taken out, with its bonds.", "film's_making": "The film is modelled by 8 cubic, periodic and stoichiometric cells of 174 atoms, with no surface and no hydrogen of their own. A learned potential cooled each from a melt, at 10 K/ps from 1,900 to 700 K, at no pressure. r²SCAN relaxed the cells to zero pressure, though a cube keeps a shear stress of about 1 GPa, and aged them: it put a vacancy (neutral, and +2) or a proton at each O, or a hydride beside each metal atom, relaxed, undid that and relaxed again, and kept any form that was over 0.04 eV lower with no O–O or metal–metal bond. A wider search can still find lower ones. A sputtered or ALD film isn't made so, and its structure may differ.", "known_errors": "At 30 sites of ten such defects in three compositions, r²SCAN's search was repeated with up to twice the starts and other random shakes. Of their 55 forms, 51 kept their energy within 0.05 eV. The other four differed by 0.3 to 0.5 eV (20 to 35% of r²SCAN's mean gap), two each way, so a search can miss a lower form. The two that fell were among the five traps beside F or Cl, so the level (+1/−1) may well be too high, there by 0.15 eV. In cells four times as large, relaxed again in r²SCAN at the lower cutoff and with no new search, 55 formation energies moved by 0.13 eV, and 39 levels by 0.12 (root mean squares; both about 9% of that gap). Those of charged added O, of two holes and of two trapped electrons moved by up to 0.5. At the same structures, 16 r²SCAN levels differed in VASP by 0.04 eV, and 47 formation energies by 0.08 (root mean squares; 3 and 6% of that gap). From each method's conduction edge, 27 two-electron levels of added O, and of N, F or Cl in an O's place, lay on average 0.60 eV higher in r²SCAN than in the RPA with G₀W₀'s edge, and 0.42 higher in HSE06 (20 and 14% of G₀W₀'s gap). DD-PBE0's and HISS's differed from the RPA's by 2 and 4% of it (root mean squares).", "lab_check": "No energy or level of this defect in an amorphous film was compared with a measurement, so those and their trends with composition are unchecked. In crystals, the enthalpies of making ZnF₂ and GaF₃ from their metals' oxides and F₂, with O₂ given off, were compared with measured ones, at 298 K and with r²SCAN's harmonic modes. HSE06's were 2.5% off (0.05 eV for each F; a root mean square), within our bar of 0.2 eV, r²SCAN's and DD-PBE0's 3%, and HISS's 6%. In crystalline In₂O₃ and ZnO, r²SCAN's search found no form that traps further electrons. That agrees with measured films of In₂O₃ and (Mg,Zn)O, in which F is a shallow donor, though most of their F gives no carrier. HSE06's gap of amorphous InGaZnO₄ is 21% under measured ones, and DD-PBE0's and HISS's are 8 to 9% over.", "cell": {"atoms": "Ga60 Zn12 O102", "side_Å": 12.86, "film's_density_g/cm³": 5.2}, "site": "cell 7, site 167 (Ga2Zn), an O that was chosen at random, apart from its cell's others", "that_O_in_the_perfect_film": {"its_metals_(and_how_many_O_each_has)": "Ga at 1.80 Å (4 O), Ga at 1.83 Å (4 O), Zn at 2.03 Å (5 O)", "Bader_charge_e": -1.33, "electron's_potential_energy_over_the_mean_at_O_eV": 0.37, "atoms_within_3.5_Å_of_it_xyz": "O 0.00 0.00 0.00; Ga -1.77 -0.33 -0.07; Ga 1.05 -1.37 0.60; Zn 1.12 1.54 0.70; O 2.35 -0.19 1.14; O 1.11 2.15 -1.22; Ga 1.56 0.64 -2.16; O -2.40 1.37 -0.16; O 1.31 -2.31 -0.95; O -1.83 -1.53 -1.54; O 0.14 -2.03 2.09; O 0.07 1.55 2.48; O 0.36 -0.58 -2.91; O -2.61 -1.23 1.29; Ga -0.19 -2.34 -2.16; Zn -2.05 2.18 -1.81"}, "cell's_gap_eV": {"r²SCAN": 2.26, "HSE06": 3.5, "DD-PBE0": 4.81, "HISS": 4.45, "HSE06, relaxed": 3.53}, "calculated_static_permittivity_in_the_correction": 11.0, "charges": [{"charge": "+1", "starting_structures": "26, of which 1 went to another place or bonding", "it_is": "a fluoride ion", "its_anions": [{"atom": "F", "its_metals_(and_how_many_O_each_has)": "Ga at 1.90 Å (3 O), Ga at 1.95 Å (4 O), Zn at 2.44 Å (4 O)", "Bader_charge_e": -0.8}], "from_the_chosen_site_Å": 0.36, "film's_change": {"furthest_move": "Ga by 0.42 Å", "bonds_made": "1 Ga–O"}, "atoms_within_3.5_Å_xyz": "F 0.00 0.00 0.00; Ga 1.31 -1.28 0.50; Ga -1.92 -0.23 -0.26; Zn 1.54 1.81 0.57; O -2.08 1.57 -0.27; O 2.52 0.04 0.87; O -1.55 -1.33 -1.75; O 0.40 -1.87 1.97; O 1.55 -2.05 -1.11; O 0.39 1.74 2.25; O 1.28 2.22 -1.34; O -2.40 -1.12 1.23; O 0.66 -0.38 -3.04; Ga 1.92 0.81 -2.36; Ga 0.07 -2.16 -2.32; Ga -1.30 -1.50 2.63", "its_own_atoms'_wavenumbers_cm⁻¹": [498, 300, 202], "formation_energy_eV": {"r²SCAN": -0.47, "HSE06": -0.19, "DD-PBE0": 0.34, "HISS": 0.21, "HSE06, relaxed": -0.16}, "of_which_the_images'_correction_in_r²SCAN_eV": 0.14, "to_add_for_a_free_energy_eV": {"against": "1 bar of F₂ and 0.2 bar of O₂", "100 °C": -0.07, "250 °C": -0.09, "400 °C": -0.12}}, {"charge": "−1", "starting_structures": "56, of which 24 shared their charge with a band, or had no bond to hold it", "it_is": "a fluoride ion, with two electrons trapped near it", "its_anions": [{"atom": "F", "its_metals_(and_how_many_O_each_has)": "Ga at 1.93 Å (4 O), Zn at 2.03 Å (3 O)", "Bader_charge_e": -0.8}], "trapped_electrons": {"of_the_highest_filled_level": "Ga with 3 O has 20% (and gains 0.66 e), Ga with 3 O has 18% (and gains 0.57 e)", "closest_of_those_metals": "Ga–Ga at 2.42 Å, against 3.08 in the perfect film"}, "from_the_chosen_site_Å": 3.95, "film's_change": {"furthest_move": "Zn by 0.47 Å"}, "atoms_within_3.5_Å_xyz": "F 0.00 0.00 0.00; Ga 1.12 -1.30 -0.88; Zn -1.12 0.52 1.62; O -0.46 2.27 1.13; O -0.13 -1.20 -2.28; O 1.27 -2.11 0.81; O 2.60 -0.20 -0.32; O -2.54 -0.52 0.73; Ga 2.36 -0.76 1.47; O -0.19 2.05 -2.11; Ga -0.14 0.48 -2.97; O 1.64 0.65 2.47; Ga 1.33 2.27 1.58; Ga -1.12 2.86 -0.51; O 2.32 2.45 0.04; O -2.59 1.84 -1.27", "its_own_atoms'_wavenumbers_cm⁻¹": [456, 229, 217], "trapped_electrons'_Kohn–Sham_level_from_the_conduction_edge_eV": {"r²SCAN": -1.46, "HSE06": -2.25, "DD-PBE0": -3.42, "HISS": -2.93, "HSE06, relaxed": -2.26}, "formation_energy_eV": {"r²SCAN": 0.09, "HSE06": -0.09, "DD-PBE0": -0.57, "HISS": -0.26, "HSE06, relaxed": -0.12}, "of_which_the_images'_correction_in_r²SCAN_eV": 0.11, "to_add_for_a_free_energy_eV": {"against": "1 bar of F₂ and 0.2 bar of O₂", "100 °C": -0.08}}], "between_the_charges'_forms_in_r²SCAN_Å": {"+1 and −1": 4.1}, "levels_from_the_conduction_edge_eV": {"(+1/−1)": {"r²SCAN": 0.28, "HSE06": 0.05, "DD-PBE0": -0.45, "HISS": -0.23, "HSE06, relaxed": 0.02}}, "stablest_of_these_charges_at_the_conduction_edge,_before_any_hop": {"r²SCAN": "+1", "HSE06": "+1", "DD-PBE0": "−1", "HISS": "−1", "HSE06, relaxed": "+1"}, "those_methods_agree_on_it": false, "formation_energy_of_this_site's_bare_vacancy,_before_any_settling_elsewhere,_by_charge_eV": {"+2": {"r²SCAN": 4.56, "HSE06": 4.92, "DD-PBE0": 6.12, "HISS": 6.07, "HSE06, relaxed": 4.97}, "0": {"r²SCAN": 3.18, "HSE06": 3.02, "DD-PBE0": 3.15, "HISS": 3.43, "HSE06, relaxed": 3.02}}, "energy_of_filling_it_from_½F₂,_with_electrons_at_the_conduction_edge_eV": {"from charge 0 to +1": {"r²SCAN": -3.66, "HSE06": -3.21, "DD-PBE0": -2.81, "HISS": -3.23, "HSE06, relaxed": -3.17}, "from charge +2 to +1": {"r²SCAN": -5.03, "HSE06": -5.11, "DD-PBE0": -5.78, "HISS": -5.86, "HSE06, relaxed": -5.12}}, "if_it_parts_into_that_vacancy_and_a_distant_ion": {"added_ions_compared_in_this_cell": 2, "formation_energy_of_the_lowest_at_−1_eV": {"r²SCAN": -3.66, "HSE06": -3.61, "DD-PBE0": -4.19, "HISS": -4.09, "HSE06, relaxed": -3.65}, "its_sum_with_the_neutral_vacancy's_eV": {"r²SCAN": -0.48, "HSE06": -0.59, "DD-PBE0": -1.04, "HISS": -0.66, "HSE06, relaxed": -0.63}, "that_sum_over_the_searched_form_at_−1_eV": {"r²SCAN": -0.56, "HSE06": -0.5, "DD-PBE0": -0.47, "HISS": -0.4, "HSE06, relaxed": -0.51}, "level_(+1/−1)_with_that_sum,_from_the_conduction_edge_eV": {"r²SCAN": 0.0, "HSE06": -0.2, "DD-PBE0": -0.69, "HISS": -0.43, "HSE06, relaxed": -0.24}}, "notes": ["At charge −1 the ion lies 4.0 Å from its site, so that form may be better seen as an added ion near a neutral vacancy.", "In r²SCAN, HSE06 and relaxed HSE06 it's a shallow donor here, unless the ion can leave its site behind, and this form at −1 is at most metastable."], "note_on_the_runs": "A run of rough relaxations has up to four, with the time of all and the steps of the longest.", "run_times": ["rough r²SCAN relaxations of a search, in our DFT code, 34 runs (174 atoms): 52 to 2,584 s each on 4 vCPUs (AMD EPYC, Intel Xeon).", "relaxations with a learned potential, and not DFT (174 atoms): 6 s on one shared H100.", "r²SCAN relaxation and single point, in our DFT code, 3 runs (174 atoms): 264 to 344 s each on 8 vCPUs (AMD EPYC 9755, Intel Xeon).", "single points in HSE06, DD-PBE0, HISS, with the search for lower states, in our DFT code, 3 runs (174 atoms): 38 to 47 s each on one H100.", "HSE06 relaxation and single point, in our DFT code, 3 runs (174 atoms): 21 to 26 s each on one H100.", "r²SCAN force constants by finite differences, in our DFT code, 3 runs (174 atoms): 203 to 388 s each on 8 vCPUs (AMD EPYC, AMD EPYC 9755, Intel Xeon).", "the molecule F₂ in each method, with its modes, in our DFT code (2 atoms): 155 s on 8 vCPUs (AMD EPYC).", "the molecule O₂ in each method, in our DFT code (2 atoms): 44 s on one H200.", "single points in r²SCAN, HSE06, DD-PBE0, HISS, with the search for lower states, in our DFT code (174 atoms): 127 s on one H100.", "single points in HSE06, with the search for lower states, in our DFT code (174 atoms): 41 s on one H100."]}